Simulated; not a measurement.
{"formula": "BaNi2In", "space_group": "P6_3/mmc", "property": "electric field gradients and quadrupole couplings", "method": {"name": "r²SCAN", "program": "our DFT code", "known_error": "In our tests on 74 crystals, 83 quadrupole couplings of various elements lay typically 10% from the measured ones, and within 25% four times in five, though small ones can be far off."}, "notes": ["The gradients are for atoms at rest. Vzz is the tensor's principal value of largest size. A coupling is the size of eQVzz/h, for the isotope's tabulated quadrupole moment Q (Stone, IAEA, INDC(NDS)-0833, 2021).", "Spin–orbit coupling is left out, which can move the gradients at and beside In. In our tests it moved some heavy elements' by next to nothing, and Bi's in Bi₂Se₃ by over half.", "The gradient at Ni is less sure than the known error says. In our repeats of gradients over 0.3 × 10²¹ V/m² that passed our other checks, our DFT code's and VASP's sizes differed by over a quarter at 17 of 48 sites of Ni and 12 of 44 of Ir, against 4% of all others."], "caution": "Some of these results are doubtful; see the notes after them.", "structure": {"cell": {"a": 4.432, "c": 10.976}, "sites": [["Ba", "2c", "1/3", "2/3", 0.25], ["Ni", "4f", "1/3", "2/3", 0.5216], ["In", "2a", 0, 0, 0]], "relaxed_in": "r²SCAN", "starting_structure": "a calculated one from the Alexandria database"}, "values": {"sites": {"Ba": {"Vzz_1e21_V_per_m2": -13.8, "asymmetry": 0.0, "isotope": "137Ba", "quadrupole_coupling_size_MHz": 78.9, "highest_NQR_line_MHz": 39.5}, "Ni": {"Vzz_1e21_V_per_m2": 4.1, "asymmetry": 0.0, "isotope": "61Ni", "quadrupole_coupling_size_MHz": 16.1, "highest_NQR_line_MHz": 8.03}, "In": {"Vzz_1e21_V_per_m2": 23.9, "asymmetry": 0.0, "Vzz_axis": "along c", "isotope": "115In", "quadrupole_coupling_size_MHz": 446, "highest_NQR_line_MHz": 74.4}}}, "ground_state": {"method": "r²SCAN", "program": "our DFT code", "energy_above_hull_meV_per_atom": 104, "magnetic_order": "none"}, "notes_on_the_results": {"notes": ["By Löwdin's projections, In's p orbital along the axis of Vzz holds 0.75 electrons, and the two across it 0.92 each on average. These counts move charge from anions to cations, so they compare only between sites with like neighbours, and to about 0.03 electron. In our tests an imbalance of under 0.2 electron followed the gradient poorly.", "At Ba and Ni, a coarser mesh of k-points may change the gradient by up to a quarter, or by 0.04 × 10²¹ V/m² where it is small."]}, "run_times": {"this_property": ["Our DFT code, r²SCAN single point with electric field gradients (8 atoms, 2,888 k-points): 12 s on 16 vCPUs (AMD EPYC).", "Our DFT code, r²SCAN single point with electric field gradients (8 atoms, 1,176 k-points): 33 s on 4 vCPUs (Intel Xeon).", "Our DFT code, r²SCAN single point (8 atoms, 605 k-points): 25 s on 4 vCPUs (Intel Xeon).", "Together these used 7.1 vCPU-minutes."]}}